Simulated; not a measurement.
{"formula": "SnAs", "space_group": "Fm-3m", "property": "electron–phonon coupling and superconductivity", "method": {"name": "Harmonic phonons and their coupling to the electrons by linear response in r²SCAN, without spin–orbit coupling, and then the isotropic Eliashberg equations, with an assumed μ* of 0.13, the conventional value (arXiv:cond-mat/9604124), which we take at the phonons' root mean square energy", "program": "dft", "known_error": "In our tests on 39 superconductors it gave 0.3 to 5.5 times the measured transition temperature, and typically 1.3 times, on 20 its λ was typically 1.5 times the value inferred from experiment, and a few metals that hardly superconduct, or don't, got transitions of up to 12 K."}, "notes": ["The mesh of phonons stands for a supercell 12 Å wide. The electrons' smearing of 0.4 eV, with which the phonons were calculated, can hide a weak charge-density wave. For the sums over the Fermi surface, the phonons and their coupling were interpolated onto a much denser mesh.", "Our own script gets the gap at 0 K, which is Δ and not 2Δ, from the isotropic transition by Mitrović's fit, the coherence length from that gap, and the penetration depth from λ and the plasma energy, as means over directions for a crystal without defects.", "The remaining notes are on the crystal's structure and ground state.", "A real form can lie above another if it is made at high pressure or temperature. DFT can also misrank two forms, as r²SCAN puts rutile above anatase, and hcp Co above bcc."], "structure": {"cell": {"a": 5.75}, "sites": [["Sn", "4a", 0, 0, 0], ["As", "4b", 0.5, 0.5, 0.5]], "relaxed_in": "r²SCAN", "starting_structure": "a calculated one from the Materials Project"}, "values": {"electron_phonon_coupling_lambda": 0.55, "lambda_by_the_element_that_moves": {"Sn": 0.2, "As": 0.34}, "three_lowest_branches_share_of_lambda_percent": 36, "most_strongly_coupled_share_of_the_zone_that_gives_half_of_lambda_percent": 37, "superconducting_temperature_K": 1.6, "superconducting_temperature_at_other_mu_star_K": {"0.10": 2.5, "0.16": 0.92}, "superconducting_temperature_anisotropic_K": 1.6, "superconducting_temperature_by_mcmillans_formula_K": 1.8, "superconducting_temperature_by_allen_and_dynes_formula_K": 1.8, "superconducting_gap_meV": 0.25, "gap_spread_percent": 27, "london_penetration_depth_nm": 28, "coherence_length_nm": 830, "sommerfeld_coefficient_with_phonon_enhancement_mJ_per_K2_per_mol_of_formula_units": 2.3, "states_of_both_spins_at_fermi_level_per_eV_per_atom": 0.31, "plasma_energy_eV": 8.8, "root_mean_square_fermi_speed_1e6_m_per_s": 1.51, "coupling_weighted_logarithmic_mean_phonon_energy_meV": 14, "coupling_weighted_root_mean_square_phonon_energy_meV": 14, "lambda_times_mean_square_phonon_energy_meV2": 110, "phonon_energy_below_which_half_of_lambda_lies_meV": 15, "highest_phonon_energy_meV": 19}, "measured": ["The measured electron–phonon coupling is 0.66, by McMillan's formula from the critical temperature, from the heat capacity, on a single crystal (Srivastava et al., arXiv:2512.17282, 2025).", "The measured superconducting critical temperature is about 3.6 K, from the resistivity, on a crystal (Bezotosnyi et al., arXiv:1910.07426, 2019).", "The measured Sommerfeld coefficient is 2.18 mJ/K² per mole of formula units (quoted by Liu et al., arXiv:1808.08500, 2018).", "Another published value of the Sommerfeld coefficient is 2.67 mJ/K² per mole of formula units, from 0.4 to 6 K, by thermal relaxation calorimetry, on a crystal (Bezotosnyi et al., arXiv:1910.07426, 2019).", "The coupling isn't measured directly. It is fitted to a tunnelling spectrum, or worked out from the critical temperature with an assumed Coulomb repulsion.", "A measured coefficient includes the enhancement of the electrons' mass by phonons and by spin fluctuations.", "Measured: Sommerfeld coefficient 1.33 mJ/(K² mol of atoms) (from 0.4 to 6 K, by thermal relaxation calorimetry, on a crystal).", "Measured: Sommerfeld coefficient 1.09 mJ/(K² mol of atoms).", "Measured: electron–phonon coupling constant 0.62 (by McMillan's formula, from transport and heat capacity measurements).", "Measured: electron–phonon coupling constant 0.66 (single crystal, by McMillan's formula, inverted McMillan equation from Tc and calorimetric Debye temperature).", "Measured: electron–phonon coupling constant 0.7 (NaCl-type (rock salt), by McMillan's formula, heat capacity with McMillan formula).", "Measured: superconducting temperature 3.65 K.", "Measured: superconducting temperature 3.5 K (NaCl structure)."], "ground_state": {"method": "r²SCAN", "program": "dft", "energy_above_hull_meV_per_atom": 29, "magnetic_order": "none"}, "notes_on_the_results": {"notes": ["The anisotropic transition temperature is from equations that let the gap vary over the Fermi surface, and follow the density of states away from the Fermi level. At a quarter of that temperature, the middle 90% of the states at the Fermi level have gaps of 0.20 to 0.27 meV, a spread of 27% of their mean.", "With an eighth of the points on the mesh for the Fermi surface, λ comes out within 1%, and the transition within 0.1 K. The full mesh's density of states is within 3% of the converged one. The phonons' own mesh wasn't refined. The phonons were calculated directly at none of the wavevectors that would double the primitive cell, so an instability there could be missed.", "The remaining notes are on the crystal's structure and ground state.", "The crystal lies 29 meV per atom above another structure of this formula, one built by analogy with a form of GeAs, in space group C2/m."]}, "run_times": {"this_property": ["r²SCAN single point (2 atoms, 6×6×6 k-mesh): 3 s on 4 vCPUs (AMD EPYC).", "r²SCAN relaxation, 2 runs (2 atoms): 6 s (12×12×12 k-mesh, 5 steps) and 6 s (16×16×16 k-mesh, 3 steps) on 4 vCPUs (AMD EPYC).", "r²SCAN DFPT electron–phonon coupling with its ground state, Boltzmann resistivity and Eliashberg equations (2 atoms, 9×9×9 k-mesh, 3×3×3 q-mesh, 24×24×24 fine k- and q-mesh): 85 s on 16 vCPUs (AMD EPYC).", "Together these used 24 vCPU-minutes."]}}